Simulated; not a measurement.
{"formula": "MoN2", "space_group": "P-6m2", "property": "spin–orbit splittings at the band edges", "method": {"name": "r²SCAN with spin–orbit coupling", "program": "dft", "known_error": "In our tests on 11 semiconductors with no atom heavier than tellurium, r²SCAN's split-off energies were typically 5% under the measured ones (in Carrier and Wei, arXiv:cond-mat/0403409), while its gaps are usually too narrow, and its spin splittings have had only one test against measurement (Sakano et al., arXiv:1205.3005)."}, "notes": ["The bands, and so the gap, were made self-consistent with spin–orbit coupling, with no atom moved."], "caution": "The crystal's structure or ground state is in some doubt; see the notes after the results.", "structure": {"cell": {"a": 2.906, "c": 3.876}, "sites": [["Mo", "1a", 0, 0, 0], ["N", "2h", "1/3", "2/3", 0.3205]], "relaxed_in": "r²SCAN", "starting_structure": "a calculated one from the Open Quantum Materials Database"}, "values": {"r²SCAN_gap_without_the_coupling_eV": 1.04, "r²SCAN_gap_with_the_coupling_eV": 0.98, "valence_top_at": "H", "conduction_bottom_at": "K", "valence_spin_splitting_meV": 110, "conduction_spin_splitting_meV": 6}, "ground_state": {"method": "r²SCAN", "program": "dft", "energy_above_hull_meV_per_atom": 41, "magnetic_order": "none"}, "notes_on_the_results": {"notes": ["Without the coupling, neither edge is a threefold level that lies clear of the other bands, so no split-off energy is given.", "Spins at the valence edge: the band's two branches lie 107 meV apart, with their spins along [0 0 1]. The edge is a valley away from the k-points at which time reversal makes them meet, so it has no Rashba coefficient.", "Spins at the conduction edge: the band's two branches lie 5.8 meV apart. The edge is a valley away from the k-points at which time reversal makes them meet, so it has no Rashba coefficient. Of such points the band comes nearest to the edge at Γ, 91 meV higher, near which its branches part by 2αk, with α of 0.39 eV Å along [0 0 1] and next to nothing across it.", "The remaining notes are on the crystal's structure and ground state.", "Another structure of this formula, one built by analogy in space group P6_3/mmc, lies 10 meV per atom below the crystal.", "At its size, the gap in r²SCAN is typically 20 to 40% too narrow, by our tests, and can be under half the real one."]}, "run_times": {"this_property": ["r²SCAN+SOC single point with band energies (3 atoms, 384 k-points, with a search for the band edges): 6 s on 4 vCPUs (AMD EPYC)."]}}